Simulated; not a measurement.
{"formula": "PdC10N2H10Cl4", "space_group": "C2/m", "property": "relaxed structure and formation energy", "method": {"name": "r²SCAN+rVV10", "program": "dft", "known_error": "On molecular and organic crystals with hydrogen in our tests, none with a Hubbard U, it put 14 formation energies 0.1 eV per atom below their measured enthalpies, and made volumes 5% too small, on average. Its competing phases and elements may have used any of our builds. Put on one zero, their energies agreed within 0.13 meV per atom in nine of ten, but about one magnetic run in fifty ended in another state."}, "notes": ["The hull is built from a list of measured and predicted phases of these elements, in the same method. Most of those were relaxed by a learned potential and then loosely by DFT, which in a few left the potential's cell as it was.", "In our tests the cohesive energies of 22 transition metals missed by 0.4 eV per atom on average, and a compound carries its elements' errors in proportion.", "The formation energy leaves out zero-point energy, which matters with so much hydrogen, and in our tests those of compounds rich in N–H bonds lay 0.06 to 0.19 eV per atom below their measured enthalpies.", "The cohesive energy is relative to free atoms, and not to free molecules.", "An organic compound can lie far above the hull and still keep, since its bonds change only over high barriers.", "A label such as H1 counts that element's sites, in the structure's order.", "The formation energy is relative to N₂ molecules, H₂ molecules, fcc Pd (ferromagnetic in r²SCAN+rVV10, unlike the real metal; the moments lower that metal by about 10 meV per Pd atom), graphite and Cl₂ molecules.", "Our list of phases has no other structure of this formula, so none was compared."], "caution": "Some of these results are doubtful; see the notes after them.", "structure": {"cell": {"a": 10.042, "b": 11.738, "c": 6.743, "beta": 130.19}, "sites": [["N", "4i", 0.2841, 0, 0.8389], ["H", "4i", 0.2175, 0, 0.6418], ["H", "8j", 0.0541, 0.3156, 0.6834], ["H", "8j", 0.2088, 0.3243, 0.1544], ["Pd", "2a", 0, 0, 0], ["C", "4i", 0.4553, 0, 0.3604], ["C", "8j", 0.0884, 0.3979, 0.7764], ["C", "8j", 0.1746, 0.3999, 0.0382], ["Cl", "8j", 0.1105, 0.1393, 0.3133]], "relaxed_in": "r²SCAN+rVV10", "before_relaxation": {"source": "a measured one from the Crystallography Open Database", "space_group": "C2/m", "cell": {"a": 10.4, "b": 11.754, "c": 6.718, "beta": 129.59}, "sites": [["N", "4i", 0.2829, 0, 0.8395], ["H", "4i", 0.234, 0, 0.676], ["H", "8j", 0.0583, 0.3314, 0.6913], ["H", "8j", 0.205, 0.3349, 0.1293], ["Pd", "2a", 0, 0, 0], ["C", "4i", 0.4544, 0, 0.3579], ["C", "8j", 0.0884, 0.4007, 0.7772], ["C", "8j", 0.1754, 0.4028, 0.0384], ["Cl", "8j", 0.1075, 0.138, 0.3102]]}}, "values": {"formation_energy_eV_per_atom": -0.241, "energy_above_hull_meV_per_atom": 180, "cohesive_energy_eV_per_atom": 4.68, "band_gap_eV": 1.37, "gap_is_direct": true, "least_direct_gap_eV": 1.37, "density_g_per_cm3": 2.22, "volume_Å3_per_atom": 11.25, "magnetic_order": "none", "dimensions_of_bonding": 0, "is_polar": false, "nearest_neighbours_Å": {"N–H": 1.03, "H–C": 1.08, "C–C": 1.38, "Pd–Cl": 2.31}, "neighbours": {"N": "1 H at 1.03 Å and 2 C at 1.34 Å (C–N–C 122°)", "H1": "1 N at 1.03 Å, facing 2 Cl at 2.38 Å (N–H···Cl 137°)", "H2 and H3": "1 C at 1.08 Å", "Pd": "4 Cl at 2.31 Å [PdCl₄ square]", "C1": "3 C (2 at 1.40 and 1 at 1.47 Å)", "C2": "1 H at 1.08 Å and 2 C at 1.38 and 1.40 Å (C–C–C 120°)", "C3": "1 H at 1.08 Å, 1 N at 1.34 Å and 1 C at 1.38 Å (N–C–C 120°)", "Cl": "1 Pd at 2.31 Å"}, "lowest_mixture_of_other_formulas": [{"formula": "(NH4)2PdCl4", "space_group": "P422", "share_of_atoms": 0.556, "formation_energy_eV_per_atom": -0.715, "structure_is_from": "our own calculations"}, {"formula": "C", "share_of_atoms": 0.352}, {"formula": "CH4", "space_group": "I-43m", "share_of_atoms": 0.093, "formation_energy_eV_per_atom": -0.258, "structure_is_from": "the Materials Project"}], "energy_above_that_mixture_meV_per_atom": 180}, "measured": ["Measured at 298 K: a = 10.400 Å, b = 11.754 Å, c = 6.718 Å and β = 129.59° (Acta Crystallographica E, 2007; COD 2212533). The relaxed volume is 4.1% smaller. In the measured cell, the relaxed fractional coordinates put every atom but H within 0.04 Å of its measured place, and every H within 0.20 Å. A measured place of H is often rough, above all where it was found with X-rays, which hardly see H and put it too near the atom that it is bonded to.", "Measured: volume 11.72 Å³/atom (298 K, diffraction)."], "notes_on_the_results": {"notes": ["DFT reaches this structure both by itself and after a learned potential has taken the relaxation's first steps. No distortion of lower symmetry was looked for, except any that an order of spins or orbitals brings, so the crystal may be unstable against one.", "The strongest bonds, judged by their lengths, form separate C₁₀H₁₀N₂ and PdCl₄ groups, and the shortest contact between those is H–Cl at 2.38 Å. Between atoms other than H it is C–C at 3.20 Å.", "No moments survive from a start with parallel spins.", "Holding a net 2 μB per Pd in place of 0 costs 1.8 eV with no atom moved, so that wasn't relaxed.", "The band gap is direct, at a point near k = (0.38, 0.02, −0.51). Here k is in the reciprocal axes of the conventional cell.", "In our tests on crystals of molecules, so narrow a gap in r²SCAN+rVV10 was typically 25 to 40% narrower than HSE06's."]}, "run_times": {"relaxation_and_ground_state": ["The learned potential PET-MAD, first guess at the structure, which DFT may not use (27 atoms): 25 s on 4 vCPUs (AMD EPYC).", "r²SCAN+rVV10 single point, 3 runs (27 atoms, spin-polarised): from 19 s (36 k-points) to 22 s (150 k-points) on 16 vCPUs (Intel Xeon), summing to 60 s.", "r²SCAN+rVV10 relaxation, 3 runs (27 atoms): from 18 s (3×3×3 k-mesh, 8 steps) to 20 s (36 k-points, 10 steps) on 16 vCPUs (Intel Xeon), summing to 57 s.", "r²SCAN+rVV10 single point with band energies, 3 runs (27 atoms, 36 k-points): from 11 s (bands at 48 k-points) to 21 s (bands at 44 k-points) on 16 vCPUs (Intel Xeon), summing to 46 s.", "Together these used 45 vCPU-minutes."]}}